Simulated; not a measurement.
{"formula": "ZnAlAsS", "space_group": "R3m", "property": "point defect", "of": {"defect": "Pm on Zn's site"}, "method": {"name": "HSE06 supercell at one k-point, with the atoms held where r²SCAN left them after a search in PBEsol, and corrected for its size, with the 4f electrons of Pm held in the core, as many as Pm³⁺ has", "program": "VASP 6.6.1, with our DFT code for the band gap and the permittivities, and pydefect 0.10.1 for the correction", "known_error": "This sort of defect wasn't checked systematically, but donors' levels deeper than 0.1 eV were 0.3 eV from measured ones on average, and anion vacancies' 0.5 eV; any level at which the 4f shell of Pm gains or loses an electron is missing, and so is any charge that needs one."}, "notes": ["Charges from +1 to −3 were calculated, in a supercell of 48 atoms whose images lie 10.4 Å apart. There, at one mean-value k-point, away from Γ, VASP relaxed 20 defect structures with PBEsol, and then, with r²SCAN, the best at each charge that the defect held. A relaxation stops, often at its first step in the second functional, once it is predicted to gain under 4 meV more in the first or 8 meV in the second, and that gain is counted. One that runs out of steps may have up to 50 meV left. The size correction (after Kumagai and Oba) uses a static permittivity of 9.5 to 9.9 by axis.", "The 4f electrons of Pm are held in the core, so any band edge, level or trapping that they would bring is left out.", "This Pm has its usual valence at a charge of +1, so at −1 the last electrons may be trapped on the host's atoms beside it. Only the nearest neighbours are listed, so longer bonds may be left out.", "The remaining notes are on the crystal's structure and ground state.", "The gap in r²SCAN is typically 20 to 30% too narrow, by our tests."], "caution": "Some of these results are doubtful; see the notes after them.", "structure": {"cell": {"a": 3.932, "c": 19.068}, "sites": [["Zn", "3a", 0, 0, 0], ["Al", "3a", 0, 0, 0.4972], ["As", "3a", 0, 0, 0.8733], ["S", "3a", 0, 0, 0.3762]], "relaxed_in": "r²SCAN", "starting_structure": "a calculated one from the Alexandria database"}, "values": {"host_band_gap_eV": 2.27, "stable_charges": [1, -1], "further_charges_may_be_stable": true, "transition_levels": [{"charges": "+1/-1", "above_valence_band_eV": 2.23, "below_conduction_band_eV": 0.04}]}, "ground_state": {"method": "r²SCAN", "program": "our DFT code", "energy_above_hull_meV_per_atom": 3, "magnetic_order": "none"}, "notes_on_the_results": {"notes": ["VASP then ran HSE06 on four of the defect's structures and on the perfect cell, with the atoms held. Those are the states that were stable in r²SCAN or might become so, and the hybrid hasn't tested any other charge. The valence-band top is the perfect cell's highest level, moved by r²SCAN's step from its k-point to the true top, and the gap of 2.3 eV is HSE06's by our DFT code.", "As the Fermi level rises through the gap, the defect's charge goes from +1 to −1. (+1/−1) lies 2.23 eV above the valence-band top and 0.04 eV below the conduction-band bottom. It takes more than one electron at once, but there the charge 0 lies 0.01 eV higher by a hydrogen-like estimate, so near that a negative U isn't shown.", "Counting from the valence-band top, the study from r²SCAN's energies, in the same gap, has (+1/−1) at 2.14 eV.", "At a charge of +1, it has 3 S at 2.68 Å and 1 As at 2.91 Å, where Zn had 3 S at 2.41 Å and 1 As at 2.42 Å, and lies 0.6 Å off the site. At a charge of −1, it has 3 S at 2.68 to 2.78 Å, 1 As at 2.91 Å and 2 Zn at 3.05 to 3.12 Å, where Zn had 3 S at 2.41 Å and 1 As at 2.42 Å, and lies 0.6 Å off the site, and 2 Zn atoms have moved 0.9 to 1.0 Å towards the defect's site.", "The level (+1/−1) lies so near the conduction-band bottom that the charge −1 may not be stable."]}, "run_times": {"this_property": ["Our DFT code, r²SCAN single point (4 atoms, 108 k-points): 5 s on 4 vCPUs (AMD EPYC).", "Our DFT code, HSE06 single point (4 atoms, 108 k-points): 8 s on 16 vCPUs (AMD EPYC).", "Our DFT code, r²SCAN single point with band energies (4 atoms, 256 k-points, bands at 4 k-points): 6 s on 4 vCPUs (AMD EPYC).", "Our DFT code, r²SCAN DFPT Γ-point phonons, permittivity and Born charges with their ground state (4 atoms, 196 k-points, further k-points of its own for the field's response): 27 s on 4 vCPUs (AMD EPYC).", "pydefect, finite-size charge corrections, 32 runs: 2 to 3 s each on 4 vCPUs, summing to 74 s.", "Its runs, timed or not, include those on the perfect crystal, and the semilocal search for the defect's structures."]}}